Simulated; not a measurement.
{"formula": "La2PdPt3Si4", "space_group": "P-4m2", "property": "orbital make-up of the electronic states", "method": {"name": "r²SCAN, with Löwdin's projections of the states", "program": "our DFT code", "known_error": "In our tests on 61 crystals, our DFT code and VASP agreed within 0.05 eV on a centre and 1 point on a share nine times in ten, but another choice of orbitals often changes a share by 10 to 60% of itself, and typically moves a centre by 0.1 eV, or by 0.3 for an early metal's d and 0.7 for a metal's p."}, "notes": ["Our DFT code projects the states on free atoms' orbitals, made orthogonal by Löwdin's method, and our own script averages over energy, so counts and shares are approximate.", "A shell's centre is the mean energy of the middle 80% of its filled states, over all its element's atoms, and its marks are the means around their 10% and 90% points. Its count includes its share of the bonds, so a formally empty shell has one too.", "Energies are from the Fermi level, and states are counted down to −12 eV, or −17 for La 5d and Si 3p. A shell may have gaps between its marks, so its centre is a mean and needn't be a level. Weight in a distant band can pull a mark far out, and the centre too.", "Densities of states are of both spins, and are converged to about 5%, except beside narrow peaks and in dips. Those at the Fermi level are averaged over about 0.1 eV, so beside a steep edge they take in its tail.", "The rest of the states lies in shells that aren't named, such as most elements' outer s, or in no orbital, as between the atoms. Most metals' empty p shells aren't projected on, so their neighbours' counts and shares take in part of that weight.", "The d shell of La is wide enough to take in part of the neighbours' states, so its weight in the filled states and at the Fermi level can be too high.", "The f shell of La is empty in the free atom, so its count is mixed in from other states, and its weight in the filled states and at the Fermi level depends much on the projection.", "These states are calculated without spin–orbit coupling, which would split Pt 5d."], "values": {"filled_shells": {"La 5d": {"electrons_per_atom": 2.3, "centre_eV": -2.91, "lower_mark_eV": -8.2, "upper_mark_eV": -0.4}, "La 4f": {"electrons_per_atom": 0.2, "centre_eV": -2.34, "lower_mark_eV": -6.0, "upper_mark_eV": -0.3}, "Pd 4d": {"electrons_per_atom": 9.2, "centre_eV": -3.76, "lower_mark_eV": -5.5, "upper_mark_eV": -2.0}, "Pt 5d": {"electrons_per_atom": 8.9, "centre_eV": -4.31, "lower_mark_eV": -6.3, "upper_mark_eV": -2.2}, "Si 3p": {"electrons_per_atom": 2.8, "centre_eV": -3.78, "lower_mark_eV": -7.2, "upper_mark_eV": -0.7}}, "states_at_the_fermi_level_per_eV_per_atom": 0.49, "mean_states_per_eV_per_atom_in_ranges_from_the_fermi_level": {"−1.5 to 0 eV": 0.51, "−0.3 to 0 eV": 0.46, "0 to 0.3 eV": 0.46, "0 to 1.5 eV": 0.33}, "shares_at_the_fermi_level_percent": {"Si 3p": 33, "La 5d": 28, "Pt 5d": 17, "Pd 4d": 8, "La 4f": 4, "the rest": 10}, "states_at_the_fermi_level_per_eV_per_atom_of_its_element": {"La 5d": 0.7, "La 4f": 0.089, "Pd 4d": 0.37, "Pt 5d": 0.28, "Si 3p": 0.4}}, "structure": {"cell": {"a": 4.307, "c": 9.862}, "sites": [["La", "2g", 0, 0.5, 0.2558], ["Pd", "1a", 0, 0, 0], ["Pt", "1b", 0.5, 0.5, 0], ["Pt", "2g", 0, 0.5, 0.6197], ["Si", "1c", 0.5, 0.5, 0.5], ["Si", "1d", 0, 0, 0.5], ["Si", "2g", 0, 0.5, 0.8713]], "relaxed_in": "r²SCAN", "starting_structure": "a calculated one from the Alexandria database"}, "ground_state": {"method": "r²SCAN", "program": "our DFT code", "energy_above_hull_meV_per_atom": 0, "magnetic_order": "none"}, "notes_on_the_results": {"notes": ["Within 1.5 eV of the Fermi level the density of states, per eV and atom and averaged over about 0.1 eV, is highest (0.69) at −0.85 eV. It stays above half of that from −2.23 to +0.47 eV, which reaches beyond those 1.5 eV. Within 1.5 eV of the Fermi level it is lowest (0.19) at +1.45 eV."]}, "run_times": {"this_property": ["Our DFT code, r²SCAN single point with density of states (10 atoms, 256 k-points, 1,575-point k-mesh for the density of states): 29 s on 16 vCPUs (AMD EPYC)."]}}